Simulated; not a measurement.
{"formula": "FrCrMo2O8", "space_group": "P-3m1", "property": "a calculation that gave no result", "of": {"calculation": "magnetocrystalline anisotropy", "settings": {"functional": "r2SCAN", "self-consistent": false}}, "method": {"name": "magnetocrystalline anisotropy, for the crystal as relaxed in r²SCAN+U (U = 1 eV on Cr and 2.7 eV on Mo)", "program": "dft"}, "notes": ["The remaining notes are on the crystal's structure and ground state.", "Nearly all the compounds of Fr from which the hull is built are copies of like elements' compounds, so a missing competing phase is likelier than usual.", "In our tests on oxides, the gap in r²SCAN with a U missed measured ones by 0.5 eV on average, and was about as often too wide as too narrow.", "r²SCAN+U can choose the wrong magnetic order, or give one to a crystal that really has none."], "structure": {"cell": {"a": 5.686, "c": 8.285}, "sites": [["Fr", "1a", 0, 0, 0], ["Cr", "1b", 0, 0, 0.5], ["Mo", "2d", "1/3", "2/3", 0.2967], ["O", "2d", "1/3", "2/3", 0.0884], ["O", "6i", 0.1614, 0.8386, 0.3617]], "relaxed_in": "r²SCAN+U (U = 1 eV on Cr and 2.7 eV on Mo)", "starting_structure": "a guess, made by putting other elements into another crystal's structure, with its cell estimated from like compounds, by learned potentials and a fit to DFT's volumes"}, "ground_state": {"method": "r²SCAN+U", "program": "dft", "energy_above_hull_meV_per_atom": 0, "magnetic_order": "antiferromagnetic"}, "notes_on_the_results": {"notes": ["The anisotropy is not settled, since second variation comes out unstable, and self-consistent runs alone aren't made for an order of so low a symmetry. The finest k-mesh has 24 points, with a smearing of 0.05 eV. An unstable response may be the method's fault, or the calculated collinear order may be no minimum."]}, "run_times": {"this_calculation": ["r²SCAN single point with force-theorem magnetic anisotropy, stopped by an error, 3 runs (24 atoms, 24 k-points, spin-polarised): 60 s to 2.0 min each on 16 vCPUs (Intel Xeon), summing to 4.7 min.", "r²SCAN single point (24 atoms, 24 k-points, spin-polarised): 51 s on 16 vCPUs (Intel Xeon).", "pymatgen, Ewald sums of magnetic dipoles: 1 s on 4 vCPUs (Intel Xeon).", "Together these used 88 vCPU-minutes."]}}